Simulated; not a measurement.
{"formula": "Mn3RhAl4", "space_group": "P2/m", "property": "orbital make-up of the electronic states", "method": {"name": "r²SCAN, with Löwdin's projections of the states", "program": "our DFT code", "known_error": "In our tests on 61 crystals, our DFT code and VASP agreed within 0.05 eV on a centre and 1 point on a share nine times in ten, but another choice of orbitals often changes a share by 10 to 60% of itself, and typically moves a centre by 0.1 eV, or by 0.3 for an early metal's d and 0.7 for a metal's p."}, "notes": ["Our DFT code projects the states on free atoms' orbitals, made orthogonal by Löwdin's method, and our own script averages over energy, so counts and shares are approximate.", "A shell's centre is the mean energy of the middle 80% of its filled states, over all its element's atoms, and its marks are the means around their 10% and 90% points. Its count includes its share of the bonds, so a formally empty shell has one too.", "Energies are from the Fermi level, and states are counted down to −12 eV, or −17 for Al 3p. A shell may have gaps between its marks, so its centre is a mean and needn't be a level. Weight in a distant band can pull a mark far out, and the centre too.", "Densities of states are of both spins, and are converged to about 5%, except beside narrow peaks and in dips. Those at the Fermi level are averaged over about 0.1 eV, so beside a steep edge they take in its tail.", "The rest of the states lies in shells that aren't named, such as most elements' outer s, or in no orbital, as between the atoms. Most metals' empty p shells aren't projected on, so their neighbours' counts and shares take in part of that weight.", "The remaining notes are on the crystal's structure and ground state.", "r²SCAN can give a metal moments that are too large, or that the real one lacks, and can choose the wrong order.", "r²SCAN's large moments on Mn made several metals' volumes over 5% too large in our tests."], "caution": "The crystal's structure or ground state is in some doubt; see the notes after the results.", "values": {"filled_shells": {"Mn 3d": {"electrons_per_atom": 5.8, "centre_eV": -2.4, "lower_mark_eV": -4.3, "upper_mark_eV": -0.7}, "Rh 4d": {"electrons_per_atom": 8.5, "centre_eV": -3.17, "lower_mark_eV": -5.4, "upper_mark_eV": -1.3}, "Al 3p": {"electrons_per_atom": 2.4, "centre_eV": -3.89, "lower_mark_eV": -7.6, "upper_mark_eV": -0.9}}, "states_at_the_fermi_level_per_eV_per_atom": 0.49, "mean_states_per_eV_per_atom_in_ranges_from_the_fermi_level": {"−1.5 to 0 eV": 0.61, "−0.3 to 0 eV": 0.44, "0 to 0.3 eV": 0.49, "0 to 1.5 eV": 0.48}, "shares_at_the_fermi_level_percent": {"Mn 3d": 55, "Al 3p": 25, "Rh 4d": 11, "the rest": 9}, "states_at_the_fermi_level_per_eV_per_atom_of_its_element": {"Mn 3d": 0.72, "Rh 4d": 0.43, "Al 3p": 0.25}}, "structure": {"cell": {"a": 4.385, "b": 2.874, "c": 8.743, "beta": 97.23}, "sites": [["Mn", "1a", 0, 0, 0], ["Mn", "2m", 0.4533, 0, 0.2453], ["Rh", "1c", 0, 0, 0.5], ["Al", "1e", 0.5, 0.5, 0], ["Al", "1h", 0.5, 0.5, 0.5], ["Al", "2n", 0.0414, 0.5, 0.743]], "relaxed_in": "r²SCAN", "starting_structure": "a calculated one from the Alexandria database"}, "ground_state": {"method": "r²SCAN", "program": "our DFT code", "energy_above_hull_meV_per_atom": 44, "magnetic_order": "antiferromagnetic"}, "notes_on_the_results": {"notes": ["Within 1.5 eV of the Fermi level the density of states, per eV and atom and averaged over about 0.1 eV, is highest (1.00) at −0.75 eV. It stays above half of that from −1.38 to −0.48 eV. Within 1.5 eV of the Fermi level it is lowest (0.33) at +0.50 eV.", "The remaining notes are on the crystal's structure and ground state.", "The crystal's relaxation began in space group Pmmm with 8 atoms in the primitive cell, and didn't keep that symmetry.", "Against the structure on which the magnetic orders were first compared, the lowest one's relaxation strains the crystal by up to 6.7% and shifts atoms by up to 0.20 Å."]}, "run_times": {"this_property": ["Our DFT code, r²SCAN single point with density of states (16 atoms, 192 k-points, 1,472-point k-mesh for the density of states, spin-polarised): 64 s on 16 vCPUs (AMD EPYC)."]}}